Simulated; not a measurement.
{"series": "Loss of NHMe from MMe2(NHMe) as a radical, in the gas", "what_changes": "the central atom, M", "about": "These values are gathered from the members' own records, and the series may have further members that aren't given here. A pair of members is compared in the methods that have both. The methods disagree on it if two put it in opposite orders, each by more than any stated margin, and it's otherwise too close to tell if one is within that margin. Signs are counted likewise. A percentage is null where the mean size is within the margin. Agreement between methods doesn't show that they're right.", "quantities": [{"quantity": "the reaction's enthalpy at 298 K, in kJ/mol", "methods_and_checks": ["Single points, in Gaussian bases, on PBE0-D3(BJ) structures, with shared vibrational and spin–orbit terms. CCSD(T) is in a triple-zeta basis, with MP2's correction to quadruple zeta. A member may never have been made. The check that follows covers only the members that are marked as within it. On 36 measured main-group bond enthalpies (nearly all to H, halogens or alkyls, and none of them to Ga or In), ωB97M-V is off by a mean of 10 kJ/mol (3.1%), and passes the marks that were set beforehand."], "members": [{"member": "BMe2(NHMe)", "ωB97M-V": 548.9, "PBE0-D3(BJ)": 527.8, "r²SCAN-D4": 508.7, "ωB97M(2)": 551.8, "CCSD(T)": 545.6}, {"member": "AlMe2(NHMe)", "ωB97M-V": 431.7, "PBE0-D3(BJ)": 402.6, "r²SCAN-D4": 396.8, "ωB97M(2)": 430.7, "CCSD(T)": 427.9}, {"member": "GaMe2(NHMe)", "ωB97M-V": 357.8, "PBE0-D3(BJ)": 345.3, "r²SCAN-D4": 336.9, "ωB97M(2)": 367.9, "CCSD(T)": 369.0}, {"member": "InMe2(NHMe)", "ωB97M-V": 288.9, "PBE0-D3(BJ)": 273.6, "r²SCAN-D4": 262.8, "ωB97M(2)": 295.3, "CCSD(T)": 292.9}, {"member": "PMe2(NHMe)", "ωB97M-V": 319.7, "PBE0-D3(BJ)": 301.7, "r²SCAN-D4": 285.1, "ωB97M(2)": 322.7, "CCSD(T)": 314.2}, {"member": "AsMe2(NHMe)", "ωB97M-V": 260.7, "PBE0-D3(BJ)": 252.2, "r²SCAN-D4": 239.0, "ωB97M(2)": 271.5, "CCSD(T)": 264.1}, {"member": "SbMe2(NHMe)", "ωB97M-V": 244.7, "PBE0-D3(BJ)": 235.8, "r²SCAN-D4": 224.4, "ωB97M(2)": 254.1, "CCSD(T)": 248.3}, {"member": "BiMe2(NHMe)", "ωB97M-V": 201.2, "PBE0-D3(BJ)": 195.6, "r²SCAN-D4": 186.0, "ωB97M(2)": 210.9, "CCSD(T)": 207.7}], "agreement": {"margin": 4.0, "all methods": {"on_each_member's_sign": {"agree": 8, "disagree": 0}, "on_each_pair's_order": {"agree": 28, "disagree": 0}}, "PBE0-D3(BJ) against ωB97M-V": {"on_each_member's_sign": {"agree": 8, "disagree": 0}, "on_each_pair's_order": {"agree": 28, "disagree": 0}, "mean_difference": -14.9, "mean_absolute_difference_as_percent_of_the_mean_size": 4.5, "mean_absolute_difference_in_changes_between_members_as_percent_of_their_mean_size": 7.0}, "r²SCAN-D4 against ωB97M-V": {"on_each_member's_sign": {"agree": 8, "disagree": 0}, "on_each_pair's_order": {"agree": 28, "disagree": 0}, "mean_difference": -26.7, "mean_absolute_difference_as_percent_of_the_mean_size": 8.1, "mean_absolute_difference_in_changes_between_members_as_percent_of_their_mean_size": 8.0}, "ωB97M(2) against ωB97M-V": {"on_each_member's_sign": {"agree": 8, "disagree": 0}, "on_each_pair's_order": {"agree": 28, "disagree": 0}, "mean_difference": 6.41, "mean_absolute_difference_as_percent_of_the_mean_size": 2.0, "mean_absolute_difference_in_changes_between_members_as_percent_of_their_mean_size": 3.8}, "CCSD(T) against ωB97M-V": {"on_each_member's_sign": {"agree": 8, "disagree": 0}, "on_each_pair's_order": {"agree": 28, "disagree": 0}, "mean_difference": 2.01, "mean_absolute_difference_as_percent_of_the_mean_size": 1.6, "mean_absolute_difference_in_changes_between_members_as_percent_of_their_mean_size": 5.2}}}, {"quantity": "the length of the bond that breaks, in Å", "methods_and_checks": ["Relaxed in PBE0-D3(BJ), in the DFT code. On 33 measured gas-phase bond lengths, PBE0-D3(BJ) is off by a mean of 0.009 Å (0.5%), and passes the marks that were set beforehand."], "members": [{"member": "BMe2(NHMe)", "PBE0-D3(BJ)": 1.399}, {"member": "AlMe2(NHMe)", "PBE0-D3(BJ)": 1.776}, {"member": "GaMe2(NHMe)", "PBE0-D3(BJ)": 1.818}, {"member": "InMe2(NHMe)", "PBE0-D3(BJ)": 2.027}, {"member": "PMe2(NHMe)", "PBE0-D3(BJ)": 1.7}, {"member": "AsMe2(NHMe)", "PBE0-D3(BJ)": 1.852}, {"member": "SbMe2(NHMe)", "PBE0-D3(BJ)": 2.035}, {"member": "BiMe2(NHMe)", "PBE0-D3(BJ)": 2.146}]}]}